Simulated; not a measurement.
{"formula": "Ta5Nb7", "space_group": "Cmmm", "property": "orbital make-up of the electronic states", "method": {"name": "r²SCAN, with Löwdin's projections of the states", "program": "our DFT code", "known_error": "In our tests on 61 crystals, our DFT code and VASP agreed within 0.05 eV on a centre and 1 point on a share nine times in ten, but another choice of orbitals often changes a share by 10 to 60% of itself, and typically moves a centre by 0.1 eV, or by 0.3 for an early metal's d and 0.7 for a metal's p."}, "notes": ["Our DFT code projects the states on free atoms' orbitals, made orthogonal by Löwdin's method, and our own script averages over energy, so counts and shares are approximate.", "A shell's centre is the mean energy of the middle 80% of its filled states, over all its element's atoms, and its marks are the means around their 10% and 90% points. Its count includes its share of the bonds, so a formally empty shell has one too.", "Energies are from the Fermi level, and states are counted down to −17 eV. A shell may have gaps between its marks, so its centre is a mean and needn't be a level. Weight in a distant band can pull a mark far out, and the centre too.", "Densities of states are of both spins, and are converged to about 5%, except beside narrow peaks and in dips. Those at the Fermi level are averaged over about 0.1 eV, so beside a steep edge they take in its tail.", "The rest of the states lies in shells that aren't named, such as most elements' outer s, or in no orbital, as between the atoms. Most metals' empty p shells aren't projected on, so their neighbours' counts and shares take in part of that weight.", "These states are calculated without spin–orbit coupling, which would split Ta 5d."], "values": {"filled_shells": {"Ta 5d": {"electrons_per_atom": 3.9, "centre_eV": -1.7, "lower_mark_eV": -3.5, "upper_mark_eV": -0.3}, "Nb 4d": {"electrons_per_atom": 4.3, "centre_eV": -1.66, "lower_mark_eV": -3.4, "upper_mark_eV": -0.3}}, "states_at_the_fermi_level_per_eV_per_atom": 1.35, "mean_states_per_eV_per_atom_in_ranges_from_the_fermi_level": {"−1.5 to 0 eV": 1.53, "−0.3 to 0 eV": 1.65, "0 to 0.3 eV": 1.15, "0 to 1.5 eV": 0.63}, "shares_at_the_fermi_level_percent": {"Nb 4d": 50, "Ta 5d": 35, "the rest": 15}, "states_at_the_fermi_level_per_eV_per_atom_of_its_element": {"Ta 5d": 1.13, "Nb 4d": 1.16}}, "structure": {"cell": {"a": 6.61, "b": 19.824, "c": 3.301}, "sites": [["Ta", "2a", 0, 0, 0], ["Ta", "4f", 0.25, 0.25, 0.5], ["Ta", "4i", 0, 0.165, 0], ["Nb", "2b", 0.5, 0, 0], ["Nb", "4i", 0, 0.333, 0], ["Nb", "8q", 0.248, 0.4165, 0.5]], "relaxed_in": "r²SCAN", "starting_structure": "a calculated one from the Alexandria database"}, "ground_state": {"method": "r²SCAN", "program": "our DFT code", "energy_above_hull_meV_per_atom": 3, "magnetic_order": "none"}, "notes_on_the_results": {"notes": ["Within 1.5 eV of the Fermi level the density of states, per eV and atom and averaged over about 0.1 eV, is highest (2.22) at −1.45 eV. It stays above half of that from −1.73 to +0.18 eV, which reaches beyond those 1.5 eV. Within 1.5 eV of the Fermi level it is lowest (0.34) at +1.05 eV."]}, "run_times": {"this_property": ["Our DFT code, r²SCAN single point with density of states (12 atoms, 396 k-points, 2,420-point k-mesh for the density of states): 51 s on 16 vCPUs (AMD EPYC)."]}}